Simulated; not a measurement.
{"material": "Ruddlesden–Popper Ca₂TiO₄, as a (001) film at +2% biaxial strain", "wanted": "its permittivity, soft modes and gap, as a capacitor's dielectric", "series": ["Ruddlesden–Popper A₂TiO₄, as a (001) film at +2% biaxial strain: A changes", "Ruddlesden–Popper Ca₂TiO₄, as a (001) film under biaxial strain: the strain changes", "Ruddlesden–Popper Ca₂MO₄, as a (001) film at +2% biaxial strain: M changes", "Ruddlesden–Popper Caₙ₊₁TiₙO₃ₙ₊₁, as a (001) film at +2% biaxial strain: n changes"], "method": "Plane-wave PAW DFT in VASP 6.6.1 (a patched build, r10), at 0 K and without spin, in a neutral periodic cell, Ca₈Ti₄O₁₆. It has a cutoff of 600 eV, mostly the GW potentials, a correction for Pulay stress, and 8 k-points, moved a quarter of a step off Γ. The learned potential PET-MAD searched for distortions from 33 shaken starts, and PBEsol relaxed its lowest 3 minima and went on from the lowest. Each functional relaxed the atoms and the lattice itself, and went on downhill wherever a vibration at Γ was unstable, alone or with a strain, whose stiffness was taken from the learned potential. So only distortions with this cell's period were tried. The film is a bulk cell with no surfaces, which can stretch and shear out of its plane. Its strain is counted from the stress-free cell's lattice in the same functional, made tetragonal at its own volume, and is positive in tension. Force constants are by central differences: along all 81 directions in PBEsol, and along the soft and polar ones (13 in r²SCAN+rVV10 and 13 in the LDA) in the others, with PBEsol's between the rest. Optical permittivities and Born charges are by perturbation theory, which VASP doesn't have for meta-GGAs. So each permittivity that is labelled r²SCAN+rVV10 has that functional's structure and forces, but PBEsol's optical part and Born charges on that structure. For fields of 1 MV/cm, the atoms are relaxed at fixed strain under the field's forces on their zero-field Born charges, with the symmetry that the field leaves. Gaps are on a finer mesh through Γ. A hybrid's is for the r²SCAN+rVV10 structure, as PBEsol's gap there plus the hybrid's change from it on a coarse mesh. The dielectric-dependent hybrid is PBE0 with its share of exact exchange set to 1 over PBEsol's mean optical permittivity there.", "definitions": "Permittivities are relative and at fixed strain, for one domain with classical ions at 0 K, and have no part from moving walls, hopping defects or carriers. a, b and c are the conventional axes of the ideal Ruddlesden–Popper structure, as this cell deforms them. Where it shears them, values along a, b and c are along the three perpendicular directions that lie nearest to them. A mean is a third of the trace. A numerical range is for every force constant being 0.1 eV/Å² stiffer or softer, and a permittivity is given as over a value where a direction that carries a dipole is too flat to resolve. The permittivity between two fields is the change in electric displacement over the change in field, each applied to the relaxed cell. An axis's soft mode is the lowest transverse vibration that gives at least a tenth of the ions' permittivity along it, or else the one that gives most. Where several give about a tenth, a slight change in the forces can change which that is. Even with no strain, a film's plane can split equal vibrations, and so their share. A negative frequency is an imaginary one. A polar distortion is one that allows a polarisation which the ions on their ideal sites wouldn't, and may be only a dopant's off-centring. Shifts are from the nearest ideal sites, less the anions' mean shift. Their polarisation has no part from the electrons, and includes that of the atoms that move around a dopant or vacancy, which isn't ferroelectricity. Space groups hold within 0.012 Å, and coordinations are Hoppe's effective ones. A cell's framework is the bonds of the cations on Ti's sites, up to 1.3 times each one's mean length. The cell counts as its phase while it keeps most of the ideal framework's bonds, gains few others, and keeps roughly its shape, so it may be tilted, distorted, or rebuilt around a dopant.", "known_errors": ["Against measurements, where the first method is judged by marks that were set beforehand. In these checks alone, a cell with any polar distortion counts as having a 1/ε of 0, since none of the measured crystals is ferroelectric.", "1/ε of titanates and KTaO₃ at room temperature, in r²SCAN+rVV10, PBEsol and the LDA: 5 values are off by a mean 46%, 61% and 32%, or with signs −43%, −61% and −12% (mark 20%). That misses. Scored again afterwards, with each polar cell's own permittivity: 5 values are off by a mean 36%, 42% and 32%, or with signs −33%, −41% and −12%.", "1/ε of rutile, titanates and BaZrO₃ under 50 K, in r²SCAN+rVV10, PBEsol and the LDA: 6 values are off by a mean 32%, 49% and 31%, or with signs −27%, −49% and −2.7% (mark 20%). That misses.", "1/ε between undoped oxides or their axes, in r²SCAN+rVV10, PBEsol and the LDA: 20 changes are off by 23%, 24% and 26% of their mean size (mark 50%); the sign is right in 20, 20 and 20 of 20 (mark 80%). That passes. Scored again afterwards, with each polar cell's own permittivity: 20 changes are off by 24%, 26% and 26% of their mean size; the sign is right in 20, 19 and 20 of 20.", "Whether a crystal, alloy or strained film is ferroelectric when cold, in r²SCAN+rVV10, PBEsol and the LDA: it's right in 17, 15 and 17 of 19 (mark 80%). That passes.", "Anatase's soft mode under strain, with no measurement on strained rutile, in r²SCAN+rVV10, PBEsol and the LDA: 3 changes are off by 113%, 121% and 62% of their mean size (mark 50%); the sign is right in 3, 3 and 3 of 3 (mark 100%). That misses.", "SrTiO₃'s permittivity between ±1 MV/cm at room temperature, from a fit that is probably extrapolated, and which of two directions in rutile a field lowers more, in r²SCAN+rVV10, PBEsol and the LDA: 1 value is off by 39%, 54% and 17%, or with signs 39%, 54% and 17% (mark 30%); the sign is right in 1, 1 and 1 of 1 (mark 100%). That misses.", "Undoped oxides' soft modes at room temperature, in r²SCAN+rVV10, PBEsol and the LDA: 11 values are off by a mean 17%, 27% and 15%, or with signs −14%, −27% and −9% (mark 15%). That misses.", "Lattice constants from rutile to RuO₂, IrO₂ and SnO₂, in r²SCAN+rVV10, PBEsol and the LDA: 6 changes are off by 10%, 17% and 16% of their mean size (mark 20%); the sign is right in 6, 6 and 6 of 6 (mark 100%). That passes.", "Undoped oxides' lattice constants at room temperature, in r²SCAN+rVV10, PBEsol and the LDA: 12 values are off by a mean 0.2%, 0.3% and 1.2%, or with signs −0.2%, −0.3% and −1.2% (mark 0.5%). That passes.", "Undoped oxides' optical permittivity, which for the first method is PBEsol's on its structure, in r²SCAN+rVV10, PBEsol and the LDA: 7 values are off by a mean 15%, 16% and 15%, or with signs 15%, 16% and 15% (mark 10%). That misses.", "Undoped oxides' gaps, mostly optical ones, in HSE06, the dielectric-dependent hybrid, r²SCAN+rVV10, PBEsol and the LDA: 18 values are off by a mean 8%, 6%, 29%, 42% and 40%, or with signs −2.6%, 3.0%, −29%, −42% and −40% (mark 10%); 11 changes are off by 38%, 20%, 38%, 48% and 43% of their mean size (mark 50%); the sign is right in 10, 11, 10, 9 and 10 of 11 (mark 80%). That passes.", "A ferroelectric cell's permittivity is that of one frozen domain. So a dopant or strain that makes it more polar can lower it here, and yet raise it at room temperature, by bringing the Curie point nearer. No such permittivity has a check against measurements.", "A finer k-mesh moved a soft mode's force constant by up to 0.1 eV/Å² in rutile, anatase and SrTiO₃, which is about 3% of a permittivity of 100, and 30% of one of 1,000. Equivalent axes can differ by as much. Four cases were repeated whole on finer meshes, which moved their gaps by under 1%.", "In the first 63 repeats in Quantum ESPRESSO, with other potentials, PBEsol's 1/ε differed by a median 3%. Soft crystals differed more: KTaO₃'s permittivity was about 330 here and 2,500 there, and BaO's 109 and 75.", "The learned potential slightly favours polar forms. Of the first 135 cells that were searched again from another seed, two ended lower, by 1 and 4 meV per formula unit. "], "static_permittivity_normal_to_the_film": {"r²SCAN+rVV10": 17.8, "PBEsol": 18.4, "LDA": 17.4}, "static_permittivity_along_a_b_c": {"r²SCAN+rVV10": [94.6, 94.6, 17.8], "PBEsol": [322, 322, 18.4], "LDA": [91.7, 91.7, 17.4]}, "mean_static_permittivity": {"r²SCAN+rVV10": 69.0, "PBEsol": 221, "LDA": 66.9}, "optical_permittivity_along_a_b_c": {"PBEsol on the r²SCAN+rVV10 structure": [5.12, 5.12, 4.81], "PBEsol": [5.12, 5.12, 4.78], "LDA": [5.15, 5.15, 4.83]}, "normal to the film": {"static_permittivity's_numerical_range": {"r²SCAN+rVV10": [17.6, 17.9], "PBEsol": [18.2, 18.5], "LDA": [17.2, 17.5]}, "permittivity_between_fields_of_±1_MV_per_cm": {"r²SCAN+rVV10": 17.8, "PBEsol": 18.4, "LDA": 17.3}, "polarisation_gained_in_each_field_uC_per_cm2": {"r²SCAN+rVV10": [1.48, 1.48], "PBEsol": [1.54, 1.54], "LDA": [1.44, 1.44]}, "energy_stored_in_each_field_J_per_cm3": {"r²SCAN+rVV10": [0.74, 0.74], "PBEsol": [0.77, 0.77], "LDA": [0.72, 0.72]}}, "soft_mode_along_a_b_c_per_cm": {"r²SCAN+rVV10": [89, 89, 187], "PBEsol": [50, 50, 180], "LDA": [88, 88, 191]}, "its_share_of_the_ions'_permittivity": {"r²SCAN+rVV10": [0.18, 0.18, 0.15], "PBEsol": [0.85, 0.85, 0.15], "LDA": [0.2, 0.2, 0.15]}, "the_cell's_lowest_and_highest_optical_vibration_per_cm": {"PBEsol": [50, 784]}, "gap_eV": {"r²SCAN+rVV10": 2.57, "PBEsol": 2.12, "LDA": 2.09, "HSE06": 3.73, "dielectric-dependent hybrid": 4.0}, "dielectric-dependent_hybrid's_share_of_exact_exchange": 0.199, "space_group": {"r²SCAN+rVV10": "P4_2/ncm", "PBEsol": "P4_2/ncm", "LDA": "P4_2/ncm"}, "a_b_c_A": {"r²SCAN+rVV10": [3.878, 3.878, 11.538], "PBEsol": [3.89, 3.89, 11.449], "LDA": [3.848, 3.848, 11.322]}, "angles_deg": {"r²SCAN+rVV10": [90.0, 90.0, 90.0], "PBEsol": [90.0, 90.0, 90.0], "LDA": [90.0, 90.0, 90.0]}, "volume_per_formula_unit_A3": {"r²SCAN+rVV10": 86.76, "PBEsol": 86.62, "LDA": 83.83}, "mean_polar_shift_of_Ti_along_a_b_c_A": {"r²SCAN+rVV10": [0.0, 0.0, 0.0], "PBEsol": [0.0, 0.0, 0.0], "LDA": [0.0, 0.0, 0.0]}, "mean_angle_at_the_anions_that_join_octahedra_deg": {"r²SCAN+rVV10": 169.8, "PBEsol": 169.3, "LDA": 169.2}, "as_a_film": {"normal_along_a_b_c": [0.0, 0.0, 1.0], "mean_stress_in_the_plane_GPa": {"r²SCAN+rVV10": 2.0, "PBEsol": 2.4, "LDA": 2.4}, "energy_over_the_stress-free_cell_meV_per_formula_unit": {"r²SCAN+rVV10": 24.7, "PBEsol": 28.2, "LDA": 26.8}}, "what_explains_them_in_r²SCAN+rVV10": {"by_element": {"Ca": {"mean_bond_A": 2.432, "shortest_bond_A": 2.236, "coordination": 6.4, "largest_shift_A": 0.14, "mean_PBEsol_born_charge_along_a_b_c_e": [2.32, 2.32, 2.63]}, "Ti": {"mean_bond_A": 1.952, "shortest_bond_A": 1.939, "coordination": 6.0, "largest_shift_A": 0.0, "mean_PBEsol_born_charge_along_a_b_c_e": [6.78, 6.78, 5.27]}, "O": {"largest_shift_A": 0.4, "mean_PBEsol_born_charge_along_a_b_c_e": [-2.86, -2.86, -2.63]}}, "framework's_bonds": {"ideal": 24, "lost": 0, "new": 0}, "valence_edge": {"over_the_mean_potential_at_the_oxygen_cores_eV": 121.73, "elements'_shares": {"O": 0.95}}, "conduction_edge": {"over_the_mean_potential_at_the_oxygen_cores_eV": 124.3, "elements'_shares": {"Ti": 0.94}}}, "changes": {"from": "Ruddlesden–Popper Ca₂TiO₄, as a (001) film at 0% biaxial strain", "1000 over the static permittivity normal to the film": {"r²SCAN+rVV10": 0.9, "PBEsol": 0.7, "LDA": 0.5, "methods_agree_on_the_sign": "too close to tell"}, "1000 over the mean static permittivity": {"r²SCAN+rVV10": -4.0, "PBEsol": -11.3, "LDA": -5.9, "methods_agree_on_the_sign": "yes"}, "the permittivity between fields of ±1 MV/cm normal to the film": {"r²SCAN+rVV10": -0.3, "PBEsol": -0.2, "LDA": -0.2, "methods_agree_on_the_sign": "too close to tell"}, "the gap, in eV": {"r²SCAN+rVV10": -0.28, "PBEsol": -0.28, "LDA": -0.31, "HSE06": -0.29, "dielectric-dependent hybrid": -0.27, "methods_agree_on_the_sign": "yes"}}, "r²SCAN+rVV10_structure": {"cell_A": [[3.878, 3.878, 0.0], [3.878, -3.878, 0.0], [0.0, 0.0, -11.538]], "fractional_positions": {"Ca": "0.9823 0.5177 0.1459; 0.0177 0.4823 0.8541; 0.5177 0.9823 0.1459; 0.4823 0.0177 0.8541; 0.9823 0.9823 0.6459; 0.0177 0.0177 0.3541; 0.5177 0.5177 0.6459; 0.4823 0.4823 0.3541", "Ti": "0.0000 0.5000 0.5000; 0.5000 0.0000 0.5000; 0.0000 0.0000 0.0000; 0.5000 0.5000 0.0000", "O": "0.9510 0.5490 0.6655; 0.0490 0.4510 0.3345; 0.2500 0.2500 0.5304; 0.9510 0.9510 0.1655; 0.0490 0.0490 0.8345; 0.5490 0.9510 0.6655; 0.4510 0.0490 0.3345; 0.2500 0.2500 0.0304; 0.2500 0.7500 0.5000; 0.2500 0.7500 0.0000; 0.7500 0.2500 0.5000; 0.7500 0.7500 0.4696; 0.5490 0.5490 0.1655; 0.4510 0.4510 0.8345; 0.7500 0.7500 0.9696; 0.7500 0.2500 0.0000"}}, "run_times": ["a search with the learned potential PET-MAD, 2 runs (28 atoms): 81 s each on 16 vCPUs (AMD EPYC).", "PBEsol relaxation in VASP, 8 runs (28 atoms): 143 to 352 s each on 16 vCPUs (AMD EPYC, Intel Xeon).", "PBEsol forces on displaced atoms in VASP, 4 runs (28 atoms): 555 to 1,317 s each on 16 vCPUs (AMD EPYC, Intel Xeon).", "r²SCAN+rVV10 relaxation in VASP, 2 runs (28 atoms): 682 to 850 s each on 16 vCPUs (AMD EPYC).", "PBEsol permittivity and Born charges by perturbation theory in VASP, 3 runs (28 atoms): 1,128 to 1,413 s each on 16 vCPUs (AMD EPYC, Intel Xeon).", "r²SCAN+rVV10 forces on displaced atoms in VASP, 5 runs (28 atoms): 573 to 1,376 s each on 16 vCPUs (AMD EPYC, Intel Xeon).", "r²SCAN+rVV10 relaxation under constant forces in VASP (28 atoms): 719 s on 16 vCPUs (Intel Xeon).", "r²SCAN+rVV10 levels on a fine mesh in VASP (28 atoms): 450 s on 16 vCPUs (AMD EPYC).", "PBEsol relaxation under constant forces in VASP (28 atoms): 211 s on 16 vCPUs (AMD EPYC).", "PBEsol levels on a fine mesh in VASP, 3 runs (28 atoms): 174 to 255 s each on 16 vCPUs (AMD EPYC).", "LDA relaxation in VASP, 2 runs (28 atoms): 204 to 285 s each on 16 vCPUs (AMD EPYC).", "LDA forces on displaced atoms in VASP, 2 runs (28 atoms): 449 to 834 s each on 16 vCPUs (AMD EPYC).", "LDA permittivity and Born charges by perturbation theory in VASP (28 atoms): 950 s on 16 vCPUs (AMD EPYC).", "LDA relaxation under constant forces in VASP (28 atoms): 192 s on 16 vCPUs (AMD EPYC).", "LDA levels on a fine mesh in VASP (28 atoms): 236 s on 16 vCPUs (AMD EPYC).", "HSE06 single point in VASP, 2 runs (28 atoms): 1,033 to 1,084 s each on 32 vCPUs (AMD EPYC).", "dielectric-dependent hybrid single point in VASP (28 atoms): 986 s on 32 vCPUs (AMD EPYC)."]}